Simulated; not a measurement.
{"material": "amorphous Al₅₂B₃₅P₁₃ oxide", "nominal_atomic_percent": {"Al": 19.77, "B": 13.31, "O": 61.98, "P": 4.94}, "how_its_cells_were_made": "The learned potential PET-MAD-S 1.6 cooled 6 melts of about 100 atoms (starting temperature 3500 to 3900 K) at 97 to 110 K/ps, with its pressure corrected to DFT's, to 45% of their starting temperature, and then to 300 K in a few ps. VASP, in r²SCAN+rVV10 without spin, then relaxed each glass's atoms and volume at 0 K. Springs kept the hot anions from pairing. So fast a quench leaves more disorder than a real glass has, and the composition may really crystallise or unmix.", "cell": "Number 6 of 6. One cell's values scatter about the glass's.", "atoms_in_the_cell": {"Al": 19, "B": 14, "O": 62, "P": 5}, "structure": {"method": "A learned potential's quench, last relaxed in r²SCAN+rVV10 by our DFT code.", "cubic_cell_side_angstrom": 10.445, "positions_angstrom": {"Al": [[0.71, 5.71, 6.63], [2.6, 8.38, 7.49], [5.77, 7.36, 1.24], [5.06, 9.41, 8.93], [0.49, 3.19, 2.31], [1.5, 0.13, 5.25], [5.66, 7.8, 6.75], [8.42, 6.08, 7.68], [6.99, 5.85, 4.97], [1.3, 5.89, 0.51], [9.16, 5.45, 1.25], [6.51, 4.72, 2.11], [8.54, 0.11, 5.22], [4.36, 6.16, 3.97], [6.13, 2.36, 5.61], [2.95, 8.03, 2.4], [6.49, 9.96, 0.82], [8.15, 9.19, 8.21], [2.94, 5.54, 8.27]], "B": [[9.96, 9.27, 3.85], [0.42, 1.14, 0.3], [9.63, 7.51, 9.8], [3.63, 8.6, 5.12], [9.23, 9.78, 0.11], [9.52, 8.05, 5.9], [1.71, 3.1, 7.04], [9.8, 3.45, 7.68], [8.81, 4.11, 3.76], [7.51, 8.44, 3.33], [0.17, 7.76, 2.15], [3.22, 0.39, 2.81], [5.11, 5.03, 6.54], [5.87, 1.81, 9.48]], "O": [[9.74, 4.81, 7.5], [1.94, 3.43, 3.23], [6.45, 9.12, 7.83], [9.79, 6.95, 6.65], [8.41, 9.52, 3.67], [9.58, 10.25, 8.41], [10.01, 8.64, 0.03], [8.22, 4.57, 2.54], [0.25, 9.03, 2.68], [3.31, 9.68, 2.1], [0.35, 2.68, 7.29], [10.18, 6.31, 10.11], [9.72, 3.13, 3.58], [8.69, 9.09, 6.37], [7.52, 1.33, 5.79], [1.39, 9.07, 8.55], [6.9, 2.63, 9.88], [7.35, 7.43, 4.16], [3.39, 4.8, 4.54], [5.61, 3.25, 1.68], [7.37, 4.9, 8.63], [4.96, 2.37, 8.64], [5.03, 6.26, 5.74], [4.31, 6.9, 2.15], [5.88, 5.35, 3.59], [7.14, 6.69, 6.66], [2.06, 2.9, 5.61], [1.82, 4.45, 7.44], [1.47, 7.28, 1.7], [8.65, 7.54, 8.83], [9.71, 0.48, 0.62], [10.27, 0.08, 4.6], [1.05, 0.9, 9.49], [0.97, 5.09, 4.97], [4.25, 8.03, 8.01], [0.39, 4.73, 1.47], [3.85, 0.13, 8.19], [5.39, 8.66, 0.09], [8.76, 2.83, 8.38], [1.06, 0.41, 6.94], [0.94, 2.03, 1.12], [6.78, 5.98, 0.94], [6.79, 8.62, 2.14], [6.36, 0.84, 1.98], [2.02, 6.77, 7.27], [10.18, 8.16, 4.74], [8.73, 4.08, 0.11], [2.57, 9.17, 5.86], [4.48, 5.01, 7.7], [8.35, 4.7, 4.88], [3.97, 1.5, 2.32], [3.22, 7.67, 4.16], [5.76, 0.53, 9.87], [7.91, 9.67, 10.19], [5.99, 4.1, 6.04], [2.62, 5.75, 9.93], [4.9, 8.79, 5.44], [4.66, 1.62, 6.33], [2.67, 2.28, 7.81], [5.75, 2.26, 3.92], [2.52, 0.53, 3.94], [9.52, 7.0, 2.09]], "P": [[4.0, 1.57, 7.69], [2.06, 4.07, 4.58], [0.66, 10.4, 8.32], [7.91, 3.69, 9.37], [5.44, 1.96, 2.48]]}}, "density": {"method": "The volume that VASP's r²SCAN+rVV10 gave after the learned potential's quench.", "known_error": "It was 4% from the measured density (root mean square) in 45 oxide glasses and dense films.", "g_per_cm3": 2.64}, "thermal_conductivity": {"method": "Calculated by the harmonic theory of Allen and Feldman, in r²SCAN+rVV10 without spin, by our plane-wave PAW DFT code. That relaxed the cell's atoms again at its volume, to 0.003 eV/Å, and found its force constants by perturbation theory, at 500 eV and Γ. They were interpolated to 4×4×4 wavevectors, with the long-ranged forces of the Born charges. A mode's diffusivity sums its couplings to the others by the heat flux, and we gave that sum's delta function a Gaussian's standard deviation of 1.7 meV, which is four spacings of the lower half of the modes. The modes have Bose–Einstein statistics, and the structure is frozen at every temperature. Anharmonicity, the long free paths of sound waves, any electrons' heat and a film's interfaces are left out.", "known_error": "It usually reads low, and it failed its check on films. For about 55 bulk oxide glasses at room temperature, it gave a median 0.8 of the measured value, and 0.65 to 1.1 for eight in ten. About a quarter of those were measured as diffusivities, which we multiplied by our own heat capacities. For 19 oxide and nitride films the median was 0.8 too, but that range was 0.5 to 1.6, and it predicted the changes between one laboratory's films no better than assuming none. In–Zn and In–Ga–Zn oxides read 0.45 to 0.75, and no oxide of Hf or Zr could be checked. Other temperatures are nearly unchecked, and the cold values can be much lower still, as Si₃N₄'s was at 100 K.", "at_300_k_w_per_m_k": 0.959, "along_x_y_and_z_at_300_k_w_per_m_k": [0.982, 0.997, 0.898], "by_temperature_w_per_m_k": {"100 K": 0.426, "150 K": 0.623, "200 K": 0.77, "250 K": 0.878, "300 K": 0.959, "400 K": 1.07, "500 K": 1.13, "600 K": 1.18}}, "dielectric_response": {"method": "Perturbation theory in r²SCAN+rVV10 by our DFT code, on a shifted 2×2×2 mesh, with the ions' part from the harmonic modes at Γ. One soft mode can dominate that part in a cell.", "known_error": "These weren't themselves checked against measurements. In 356 oxide cells both constants were a median 2% above those of a method in VASP, whose static constant erred by about 25% against measured oxides. That one was 1.6 to 1.8 times too high for five of nine films with much La or Zr, and only 0.4 to 0.6 of the four highest measured constants, those of Nb₂O₅, SrTa₂O₆, LaLuO₃ and a bismuth borate.", "electronic_dielectric_constant": 2.49, "static_dielectric_constant": 5.62, "mean_born_charges_e": {"Al": 2.8, "B": 2.22, "O": -1.65, "P": 3.59}}, "run_times": ["r²SCAN+rVV10 relaxation, perturbation theory with a field and Allen–Feldman sums in our DFT code (100 atoms): 391 s on 16 vCPUs (AMD EPYC)."]}